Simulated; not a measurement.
{"formula": "KPu2SnCl8", "space_group": "P2/m", "property": "magnetic ground state among collinear orders", "method": {"name": "r²SCAN+U (U = 1 eV on Pu)", "program": "dft", "known_error": "Our tests don't give its error for the magnetic order of a compound of Np or Pu, and it can choose the wrong order, or give one to a crystal that really has none."}, "notes": ["The moments are spins alone, and a site's is that within a sphere whose radius is about 0.4 of its atom's shortest bond.", "The values with spin–orbit coupling rest on a further run, with no atom moved and the spins started along c. All the others leave it out. A small change in an actinide's spin doesn't show that the coupling matters little.", "The polarisation is averaged over about 0.1 eV.", "The moments on plutonium are the spins alone, without the orbital moment, which opposes the spin and is usually as large or larger. The real moments on plutonium, and their order, may be quite different, and in many such metals they vanish. With five 5f electrons plutonium's real moment is about 1 μB at most, and with six it is zero, so a larger spin here doesn't mean a larger real moment."], "caution": "Some of these results are doubtful; see the notes after them.", "values": {"magnetic_order": "ferromagnetic", "kind_of_order_is_decided_in_this_method": false, "net_moment_μB_per_formula_unit": 11.0, "magnetisation_T": 0.33, "site_moments_μB": {"Pu": 5.12}, "spin_polarisation_at_fermi_level_percent": 100, "whole_band_gap_of_the_insulating_spin_eV": 3.79, "with_spin_orbit": {"sizes_of_spin_moments_μB": {"Pu": 4.97}, "net_spin_moment_μB_per_formula_unit": 10.73}, "without_it_on_the_same_k_points": {"sizes_of_spin_moments_μB": {"Pu": 5.12}, "net_spin_moment_μB_per_formula_unit": 11.0}, "list_of_orders": [{"order": "parallel spins", "energy_meV_per_magnetic_atom": 0}, {"order": "spins opposed in none of the Pu–Pu pairs at 4.39 Å, all at 6.60 Å and all at 6.66 Å", "energy_meV_per_magnetic_atom": 0.1}, {"order": "spins opposed in none of the Pu–Pu pairs at 4.39 Å, all at 6.60 Å and none at 6.66 Å", "energy_meV_per_magnetic_atom": 0.4}, {"order": "spins opposed in none of the Pu–Pu pairs at 4.39 Å, none at 6.60 Å and all at 6.66 Å", "energy_meV_per_magnetic_atom": 0.7}, {"order": "spins opposed in all of the Pu–Pu pairs at 4.39 Å, none at 6.60 Å and none at 6.66 Å", "energy_meV_per_magnetic_atom": 36}]}, "structure": {"cell": {"a": 6.602, "b": 8.79, "c": 6.664, "beta": 91.2}, "sites": [["K", "1a", 0, 0, 0], ["Pu", "2l", 0.5, 0.2504, 0.5], ["Sn", "1b", 0, 0.5, 0], ["Cl", "2m", 0.2738, 0, 0.633], ["Cl", "2n", 0.2672, 0.5, 0.6521], ["Cl", "4o", 0.2506, 0.2682, 0.1592]], "relaxed_in": "r²SCAN+U (U = 1 eV on Pu)", "starting_structure": "a calculated one from the Alexandria database"}, "ground_state": {"method": "r²SCAN+U", "program": "dft", "energy_above_hull_meV_per_atom": 133}, "notes_on_the_results": {"notes": ["By their coarse meshes of k-points, the list's energies can be several meV off.", "The magnetic order is undecided, since the lowest states are too close to rank with confidence. One of them has opposed spins and no net moment, and the values are for another.", "This is the lowest state found from 16 collinear starts. The list's distances and energies, per Pu, are from rougher runs with fewer k-points, on the structure relaxed from parallel spins. With the full k-points, and relaxed only where that promised a gain, the best other state lies 0.4 meV per Pu higher. The list leaves out further states, from +7.1 up.", "The electrons with a U may settle in several states, and this is the lowest that a search found in this cell.", "The ground state's Fermi level lies about 0.1 eV above a gap of about 0.9 eV, with 1 electron between them for every 12 atoms, and about 0.2 eV below a gap of about 0.5 eV, with 1 hole between them for every 12 atoms. It is a half-metal, with its gap in the minority spin.", "The crystal comes out as a metal with its U, which suits insulators: a U favours moments, and an order of charges or orbitals that would open a gap can be missed."]}}